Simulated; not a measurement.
{"formula": "CrFeNi", "space_group": "I4mm", "property": "relaxed structure and formation energy", "method": {"name": "r²SCAN", "program": "dft", "known_error": "On magnetic metals in our tests, it missed measured formation enthalpies by 0.08 eV per atom and volumes by 2% on average. Its competing phases and elements may have used any of our builds. Put on one zero, their energies agreed within 0.13 meV per atom in nine of ten, but about one magnetic run in fifty ended in another state."}, "notes": ["A learned potential took the relaxation's first steps, and DFT finished it. No distortion of lower symmetry was looked for, except any that an order of spins or orbitals brings, so the crystal may be unstable against one.", "The hull is built from a list of measured and predicted phases of these elements, in the same method. Most of those were relaxed by a learned potential and then loosely by DFT, which in a few left the potential's cell as it was.", "In our tests the cohesive energies of 22 transition metals missed by 0.4 eV per atom on average, and a compound carries its elements' errors in proportion.", "The states at the Fermi level are averaged over about 0.1 eV.", "The formation energy is relative to antiferromagnetic bcc Cr, ferromagnetic bcc Fe and ferromagnetic fcc Ni.", "Our list of phases has no other structure of this formula, so none was compared.", "r²SCAN puts the magnetic metals Cr, Fe and Co too low in energy beside many of their compounds, so one that has been made can seem unstable, most of all where that element is among its competing phases. In our tests, the formation energies of CoSb, Co₂P, Zr₂Co, HfCo₂, FeGe, FeSi and Cr₃Si lay about 0.1 to 0.2 eV per atom above measured ones, but those of Pt's alloys with Cr or Fe (CrPt₃, FePt, FePt₃ and Fe₃Pt) lay about as far below.", "r²SCAN can give a metal moments that are too large, or that the real one lacks, and can choose the wrong order."], "caution": "Some of these results are doubtful; see the notes after them.", "values": {"formation_energy_eV_per_atom": 0.144, "energy_above_hull_meV_per_atom": 214, "cohesive_energy_eV_per_atom": 4.12, "band_gap_eV": 0.0, "states_at_fermi_level_per_eV_per_atom": 0.39, "unenhanced_sommerfeld_coefficient_mJ_per_K2_per_mol_of_atoms": 0.91, "density_g_per_cm3": 7.76, "volume_Å3_per_atom": 11.88, "magnetic_order": "ferrimagnetic", "kind_of_order_is_decided_in_this_method": true, "net_moment_μB_per_formula_unit": 0.02, "dimensions_of_bonding": 3, "is_polar": true, "nearest_neighbours_Å": {"Cr–Fe": 2.5, "Cr–Ni": 2.5}, "neighbours": {"Cr": "5 Fe (4 at 2.50 and 1 at 2.66 Å), 5 Ni (4 at 2.50 and 1 at 2.66 Å) and 4 Cr at 2.99 Å", "Fe": "5 Cr (4 at 2.50 and 1 at 2.66 Å) and 5 Ni (4 at 2.50 and 1 at 2.65 Å)", "Ni": "5 Cr (4 at 2.50 and 1 at 2.66 Å) and 5 Fe (4 at 2.50 and 1 at 2.65 Å)"}, "shortest_distances_of_other_pairs_Å": {"Fe–Fe": 2.99, "Ni–Ni": 2.99}, "lowest_mixture_of_other_formulas": [{"formula": "FeNi", "space_group": "P4/mmm", "share_of_atoms": 0.667, "formation_energy_eV_per_atom": -0.105, "structure_is_from": "the Materials Project"}, {"formula": "Cr", "share_of_atoms": 0.333}], "energy_above_that_mixture_meV_per_atom": 214}, "structure": {"cell": {"a": 2.993, "c": 7.957}, "sites": [["Cr", "2a", 0, 0, 0], ["Fe", "2a", 0, 0, 0.3338], ["Ni", "2a", 0, 0, 0.6663]], "relaxed_in": "r²SCAN", "before_relaxation": {"source": "a calculated one from the Alexandria database", "space_group": "I4mm", "cell": {"a": 2.461, "c": 11.17}, "sites": [["Cr", "2a", 0, 0, 0], ["Fe", "2a", 0, 0, 0.3265], ["Ni", "2a", 0, 0, 0.6615]]}}, "notes_on_the_results": {"notes": ["The crystal's relaxation moved far from the starting structure."]}, "run_times": {"relaxation_and_ground_state": ["The learned potential PET-OMat, first guess at the structure, which DFT may not use (3 atoms): 7 s on 4 vCPUs (AMD EPYC).", "r²SCAN single point, 29 runs: from 8 s (3 atoms, 256 k-points, spin-polarised) to 59 s (6 atoms, 800 k-points, spin-polarised, light settings) on 4 vCPUs (Intel Xeon), summing to 9.7 min.", "r²SCAN single point, 4 runs (spin-polarised, light settings): from 22 s (6 atoms, 800 k-points) to 45 s (12 atoms, 400 k-points) on 16 vCPUs (Intel Xeon), summing to 2.1 min.", "r²SCAN relaxation, 6 runs (spin-polarised): from 17 s (3 atoms, 1,125 k-points, 2 steps) to 56 s (3 atoms, 1,125 k-points, 13 steps) on 4 vCPUs (Intel Xeon), summing to 2.9 min.", "r²SCAN relaxation, 12 runs (spin-polarised): from 13 s (6 atoms, 576 k-points, 7 steps) to 55 s (12 atoms, 288 k-points, 7 steps) on 16 vCPUs, summing to 4.8 min.", "r²SCAN single point with band energies (3 atoms, 6,561 k-points, bands at 545 k-points, spin-polarised): 24 s on 16 vCPUs (Intel Xeon).", "Together these used 2.8 vCPU-hours."]}}